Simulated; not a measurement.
{"series": "ZnO with n Ca on cation sites, in a cell of 48 formula units, as a film at -3% strain", "what_changes": "the number n", "about": "These values are gathered from the members' own records, and the series may have further members that aren't given here. A pair of members is compared in the methods that have both. The methods disagree on it if two put it in opposite orders, each by more than any stated margin, and it's otherwise too close to tell if one is within that margin. Signs are counted likewise. A percentage is null where the mean size is within the margin. Agreement between methods doesn't show that they're right.", "quantities": [{"quantity": "the wurtzite phase's gap, in eV", "methods_and_checks": ["DFT, from structures that the learned potential PET-MAD proposed. Each semilocal functional has its own relaxations, and any other method is a single point on those of r²SCAN+rVV10. A film is a bulk cell, strained from its own composition's stress-free wurtzite phase. The gap counts a defect's level. The nearest checks against measurements follow. The HSE06 gap, against AlScN, AlBN, AlYN and ZnMgO films: 12% off on 13 values (mark 10%); the changes are 39% off; 7 of 8 go the right way. This missed our marks."], "members": [{"member": "n = 0 (Zn48O48)", "r²SCAN+rVV10": 1.17, "r²SCAN": 1.21, "PBEsol": 0.67, "LDA": 0.77, "HSE06": 2.52, "G₀W₀@r²SCAN": 3.05}, {"member": "n = 4 (Zn44Ca4O48)", "r²SCAN+rVV10": 1.41, "r²SCAN": 1.45, "PBEsol": 0.92, "LDA": 1.01, "HSE06": 2.74}, {"member": "n = 12 (Zn36Ca12O48)", "r²SCAN+rVV10": 1.86, "r²SCAN": 1.9, "PBEsol": 1.4, "LDA": 1.48, "HSE06": 3.16}], "agreement": {"margin": 0.03, "all methods": {"on_each_member's_sign": {"agree": 3, "disagree": 0}, "on_each_pair's_order": {"agree": 3, "disagree": 0}}, "r²SCAN against r²SCAN+rVV10": {"on_each_member's_sign": {"agree": 3, "disagree": 0}, "on_each_pair's_order": {"agree": 3, "disagree": 0}, "mean_difference": 0.04, "mean_absolute_difference_as_percent_of_the_mean_size": 2.7, "mean_absolute_difference_in_changes_between_members_as_percent_of_their_mean_size": 0.0}, "PBEsol against r²SCAN+rVV10": {"on_each_member's_sign": {"agree": 3, "disagree": 0}, "on_each_pair's_order": {"agree": 3, "disagree": 0}, "mean_difference": -0.483, "mean_absolute_difference_as_percent_of_the_mean_size": 32.7, "mean_absolute_difference_in_changes_between_members_as_percent_of_their_mean_size": 5.8}, "LDA against r²SCAN+rVV10": {"on_each_member's_sign": {"agree": 3, "disagree": 0}, "on_each_pair's_order": {"agree": 3, "disagree": 0}, "mean_difference": -0.393, "mean_absolute_difference_as_percent_of_the_mean_size": 26.6, "mean_absolute_difference_in_changes_between_members_as_percent_of_their_mean_size": 2.9}, "HSE06 against r²SCAN+rVV10": {"on_each_member's_sign": {"agree": 3, "disagree": 0}, "on_each_pair's_order": {"agree": 3, "disagree": 0}, "mean_difference": 1.33, "mean_absolute_difference_as_percent_of_the_mean_size": 89.6, "mean_absolute_difference_in_changes_between_members_as_percent_of_their_mean_size": 7.2}}}, {"quantity": "the barrier to uniform reversal by the layered hexagonal structure, in meV per formula unit", "methods_and_checks": ["DFT, from structures that the learned potential PET-MAD proposed. Each semilocal functional has its own relaxations, and any other method is a single point on those of r²SCAN+rVV10. A film is a bulk cell, strained from its own composition's stress-free wurtzite phase. A barrier is its top over the starting state, so it leaves out the larger climb from any lower structure on the way. Barriers have no measured values. The nearest checks against measurements follow, for r²SCAN+rVV10. The steepest slope of a uniform reversal's energy against its polarisation, in stress-free cells, against alloy films' coercive fields: 4.0 times as large on 9 values (mark 50%). This missed our marks. In clamped AlScN it's 6 times. Films switch by nuclei and moving walls. That slope's relative changes, against those of coercive fields: the changes are 39% off; 12 of 14 go the right way. This met our marks."], "members": [{"member": "n = 0 (Zn48O48)", "r²SCAN+rVV10": 469.0, "r²SCAN": 450.0, "PBEsol": 442.9, "LDA": 490.4, "HSE06": 489.0, "RPA@r²SCAN": 501.1}, {"member": "n = 4 (Zn44Ca4O48)", "r²SCAN+rVV10": 340.6, "r²SCAN": 329.2, "PBEsol": 314.1, "LDA": 345.2, "HSE06": 349.4}, {"member": "n = 12 (Zn36Ca12O48)", "r²SCAN+rVV10": 276.2, "r²SCAN": 267.9, "PBEsol": 260.8, "LDA": 285.2, "HSE06": 286.7}], "agreement": {"margin": 2.0, "all methods": {"on_each_member's_sign": {"agree": 3, "disagree": 0}, "on_each_pair's_order": {"agree": 3, "disagree": 0}}, "r²SCAN against r²SCAN+rVV10": {"on_each_member's_sign": {"agree": 3, "disagree": 0}, "on_each_pair's_order": {"agree": 3, "disagree": 0}, "mean_difference": -12.9, "mean_absolute_difference_as_percent_of_the_mean_size": 3.6, "mean_absolute_difference_in_changes_between_members_as_percent_of_their_mean_size": 5.5}, "PBEsol against r²SCAN+rVV10": {"on_each_member's_sign": {"agree": 3, "disagree": 0}, "on_each_pair's_order": {"agree": 3, "disagree": 0}, "mean_difference": -22.7, "mean_absolute_difference_as_percent_of_the_mean_size": 6.3, "mean_absolute_difference_in_changes_between_members_as_percent_of_their_mean_size": 5.8}, "LDA against r²SCAN+rVV10": {"on_each_member's_sign": {"agree": 3, "disagree": 0}, "on_each_pair's_order": {"agree": 3, "disagree": 0}, "mean_difference": 11.7, "mean_absolute_difference_as_percent_of_the_mean_size": 3.2, "mean_absolute_difference_in_changes_between_members_as_percent_of_their_mean_size": 8.7}, "HSE06 against r²SCAN+rVV10": {"on_each_member's_sign": {"agree": 3, "disagree": 0}, "on_each_pair's_order": {"agree": 3, "disagree": 0}, "mean_difference": 13.1, "mean_absolute_difference_as_percent_of_the_mean_size": 3.6, "mean_absolute_difference_in_changes_between_members_as_percent_of_their_mean_size": 5.8}}}, {"quantity": "the barrier on the lowest free path found, in meV per formula unit", "methods_and_checks": ["DFT, from structures that the learned potential PET-MAD proposed. Each semilocal functional has its own relaxations, and any other method is a single point on those of r²SCAN+rVV10. A film is a bulk cell, strained from its own composition's stress-free wurtzite phase. A barrier is its top over the starting state, so it leaves out the larger climb from any lower structure on the way. On a free path the rows of atoms needn't reverse in step, so its barrier depends on the cell's size. The main method is r²SCAN+rVV10. The other methods have only the saddle that is highest in the main one. Barriers have no measured values. The nearest checks against measurements follow, for r²SCAN+rVV10. The steepest slope of a uniform reversal's energy against its polarisation, in stress-free cells, against alloy films' coercive fields: 4.0 times as large on 9 values (mark 50%). This missed our marks. In clamped AlScN it's 6 times. Films switch by nuclei and moving walls. That slope's relative changes, against those of coercive fields: the changes are 39% off; 12 of 14 go the right way. This met our marks."], "members": [{"member": "n = 0 (Zn48O48)", "r²SCAN+rVV10": 85.6, "r²SCAN": 77.6, "PBEsol": 74.5, "LDA": 84.5, "HSE06": 71.0}, {"member": "n = 4 (Zn44Ca4O48)", "r²SCAN+rVV10": 66.7, "r²SCAN": 59.9, "PBEsol": 57.6, "LDA": 66.3, "HSE06": 54.1}, {"member": "n = 12 (Zn36Ca12O48)", "r²SCAN+rVV10": 52.7, "r²SCAN": 48.2, "PBEsol": 48.1, "LDA": 54.5, "HSE06": 46.0}], "agreement": {"margin": 2.0, "all methods": {"on_each_member's_sign": {"agree": 3, "disagree": 0}, "on_each_pair's_order": {"agree": 3, "disagree": 0}}, "r²SCAN against r²SCAN+rVV10": {"on_each_member's_sign": {"agree": 3, "disagree": 0}, "on_each_pair's_order": {"agree": 3, "disagree": 0}, "mean_difference": -6.43, "mean_absolute_difference_as_percent_of_the_mean_size": 9.4, "mean_absolute_difference_in_changes_between_members_as_percent_of_their_mean_size": 10.6}, "PBEsol against r²SCAN+rVV10": {"on_each_member's_sign": {"agree": 3, "disagree": 0}, "on_each_pair's_order": {"agree": 3, "disagree": 0}, "mean_difference": -8.27, "mean_absolute_difference_as_percent_of_the_mean_size": 12.1, "mean_absolute_difference_in_changes_between_members_as_percent_of_their_mean_size": 19.8}, "LDA against r²SCAN+rVV10": {"on_each_member's_sign": {"agree": 3, "disagree": 0}, "on_each_pair's_order": {"agree": 3, "disagree": 0}, "mean_difference": 0.1, "mean_absolute_difference_as_percent_of_the_mean_size": 1.6, "mean_absolute_difference_in_changes_between_members_as_percent_of_their_mean_size": 8.8}, "HSE06 against r²SCAN+rVV10": {"on_each_member's_sign": {"agree": 3, "disagree": 0}, "on_each_pair's_order": {"agree": 3, "disagree": 0}, "mean_difference": -11.3, "mean_absolute_difference_as_percent_of_the_mean_size": 16.5, "mean_absolute_difference_in_changes_between_members_as_percent_of_their_mean_size": 24.0}}}, {"quantity": "the polarisation that reverses by the layered hexagonal structure, in μC/cm²", "methods_and_checks": ["DFT, from structures that the learned potential PET-MAD proposed. Each semilocal functional has its own relaxations, and any other method is a single point on those of r²SCAN+rVV10. A film is a bulk cell, strained from its own composition's stress-free wurtzite phase. The nearest checks against measurements follow, for r²SCAN+rVV10. The polarisation, against the remanent one of AlScN, AlBN, AlYN, AlGdN, GaScN and ZnMgO films: 7% off on 15 values (mark 10%); the changes are 37% off; 6 of 6 go the right way. This met our marks."], "members": [{"member": "n = 0 (Zn48O48)", "r²SCAN+rVV10": 99.2, "r²SCAN": 98.1, "PBEsol": 99.0, "LDA": 102.2}, {"member": "n = 4 (Zn44Ca4O48)", "r²SCAN+rVV10": 94.8, "r²SCAN": 93.9, "PBEsol": 94.9, "LDA": 97.8}, {"member": "n = 12 (Zn36Ca12O48)", "r²SCAN+rVV10": 85.5, "r²SCAN": 85.2, "PBEsol": 86.5, "LDA": 88.8}], "agreement": {"margin": 0.3, "all methods": {"on_each_member's_sign": {"agree": 3, "disagree": 0}, "on_each_pair's_order": {"agree": 3, "disagree": 0}}, "r²SCAN against r²SCAN+rVV10": {"on_each_member's_sign": {"agree": 3, "disagree": 0}, "on_each_pair's_order": {"agree": 3, "disagree": 0}, "mean_difference": -0.767, "mean_absolute_difference_as_percent_of_the_mean_size": 0.8, "mean_absolute_difference_in_changes_between_members_as_percent_of_their_mean_size": 5.8}, "PBEsol against r²SCAN+rVV10": {"on_each_member's_sign": {"agree": 3, "disagree": 0}, "on_each_pair's_order": {"agree": 3, "disagree": 0}, "mean_difference": 0.3, "mean_absolute_difference_as_percent_of_the_mean_size": 0.5, "mean_absolute_difference_in_changes_between_members_as_percent_of_their_mean_size": 8.8}, "LDA against r²SCAN+rVV10": {"on_each_member's_sign": {"agree": 3, "disagree": 0}, "on_each_pair's_order": {"agree": 3, "disagree": 0}, "mean_difference": 3.1, "mean_absolute_difference_as_percent_of_the_mean_size": 3.3, "mean_absolute_difference_in_changes_between_members_as_percent_of_their_mean_size": 2.2}}}]}